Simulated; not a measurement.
{"subject": "A step of wet etching: the Si–Cl bond of Si(OH)₃–Cl, attacked in water by water, with 3 further water molecules", "context": "The molecule can be a dissolved product of etching. The etchant is met in rinses and every aqueous bath. Clusters and etchants are crossed systematically, so this needn't be a workable etch, and one step's rate isn't a film's etch rate.", "cluster_smiles": "O[Si:1](O)(O)[Cl:2]", "etchant_smiles": "[OH2:3]", "numbered_atoms": "1 is the centre, 2 leaves it, and 3 or an atom like it attacks. Protons on N, O, S and halogens are free to move, so the names are of the starting forms.", "total_charge": 0, "method": {"search": "A learned potential (OrbMol-v2), with a correction for the solvent that we fitted to DFT, searched at random for the complexes, intermediates and saddles, with protons passing directly or by way of the other molecules. It kept only paths on which the named etchant breaks the named bond, though a water may bind the centre too, and which leave the cluster's other bonds whole. So an attack by another of the molecules, on another bond or on a capping group may be faster. Most of that search ran on a quicker network that we taught to copy the potential, which then refined the lowest. All structures are closed shells, so no path by way of radicals, or of the solid's own electrons and holes, was searched.", "structures_and_vibrations": "B3LYP-D4 in PySCF, in a C-PCM continuum of water with SMD's radii (but at least 2 Å for metals), then converged the lowest candidates, followed each saddle downhill to both its ends by relaxations in short steps, and gave the vibrations, by differences of its forces. Its basis is def2-SVP on H to F, and def2-TZVP on heavier atoms without the main groups' f functions, with diffuse functions on N, chalcogens and halogens. Every structure, vibration and energy here is from DFT or beyond. ", "energies": "Final energies are single points by PySCF, in the def2-TZVPD basis with density fitting, in SMD's continuum of water at 25 °C, with SMD18's radii for Br and I and at least 2 Å for each metal. Elements past Kr have def2's scalar-relativistic core potentials, and there is no other relativity, no spin–orbit coupling and no counterpoise correction. The second continuum is C-PCM, with 1.2 times the van der Waals radii (1.32 Å for H, and at least 2.4 Å for metals) and no surface tensions. The values in a vacuum are on the same structures. There most ions with two or more negative charges don't bind their last electrons, which only the basis holds in. CCSD(T) is a composite estimate of its basis limit in a vacuum, with ωB97M-V's solvation energy added: Hartree–Fock in quadruple zeta, MP2's correlation extrapolated from triple and quadruple zeta (both by PySCF), and Psi4's DLPNO-CCSD(T) less its local MP2 in triple zeta, with its normal cut-offs, but for a tight one on pairs and looser ones on triples. The bases are jun-cc-pV(n+d)Z for H, B to F and Al to Cl, cc-pwCVnZ for the d block, and aug-cc-pwCVnZ less its highest diffuse shell for the heavier p block, with core potentials from Cu on. The d block's outer cores and the heavier p block's d shells are correlated, and other cores are frozen. On 14 small reactions of ours, the local approximation was 0.014 eV (0.6% of their mean size) from canonical CCSD(T) on average, and at most 0.04 eV (3%), and bound every complex a little too weakly.", "charges_and_bond_orders": "Charges, Wiberg's bond orders (both in intrinsic atomic orbitals) and frontier levels are ωB97M-V's in SMD. Atoms are numbered by their lines in that point's own structure, and angles are in degrees.", "free_energies": "A free energy adds to each method's energy the zero-point and thermal terms of a rigid rotor and harmonic oscillator, with Grimme's free-rotor entropy for soft modes, at 1 mol/L. Each state is the lowest arrangement that was found for it, with no symmetry number or entropy of conformers, so values are for one bond. Changes of conformer and of hydrogen bonds, the moves of protons away from an intermediate's centre or within the reactants' and products' complexes, and a metal's uptake of water are all taken to be fast.", "barriers_and_rates": "The barrier is the largest rise in free energy along the path, from the separate reactants, their complex, or any intermediate that is reached before that rise's top. B3LYP-D4, with estimated thermal terms, judges which minima off the path are so reached. But where such a minimum seemed deep enough to raise the barrier, and its way in lay within about 30 kJ/mol of that top, ωB97M-V at 25 °C settles it for all methods. Every method's barrier is along the path that is lowest by ωB97M-V, which needn't be its own lowest. Rates are Eyring's, with no tunnelling or recrossing. The continuum is that of pure water at 25 °C at every temperature, which is a rough stand-in for a hot or concentrated bath, and its own entropy is counted in the energy. Bringing molecules together costs a gas's entropy here, so a barrier from the separate reactants probably grows too fast with temperature, by roughly 15 kJ/mol in 100 K, and these rates give no reliable activation energy."}, "known_errors": "These calculations missed their check against measurements, in every method. On 31 measured rates of molecules in water, ωB97M-V's barriers are 13 kJ/mol (17%) off on average, which is over a hundredfold in rate. It orders 49 of 53 clearly different pairs of molecules' rates rightly, but its differences are about as far off as the measured ones are large. Against 19 etch rates of Si, Ge and their compounds, each taken as one site's barrier, it's 27 kJ/mol (30%) off, and orders only 16 of 21 clear pairs rightly, so it doesn't predict selectivities. Its 22 activation energies are 30 kJ/mol (51%) too low on average. No molecule tested an oxidation, fluoride's attack on Si, or any bond of Si or Ge but Si–O, and nothing tested HfO₂, ZrO₂, a low-k film or any III–V compound but AlN. In our own tests, three new searches in place of the one, with an earlier and less thorough way of following them up, moved 102 barriers by 4 kJ/mol (6%) on average, 13 of them by over 10, and by at most 26. Converging and vibrating the structures again in a triple-zeta basis on every atom moved 21 smaller cases' barriers by 1.2 kJ/mol (1.4%) on average, and by at most 4. The forces leave out the grid's response. Adding it, on a finer grid, moved 34 structures' free energies by 0.3 kJ/mol on average (0.4% of a typical barrier), and by at most 3.", "separate_reactants": {"about": "The zero of every level is the cluster alone at 1 mol/L, and the etchant together with its waters at 13.8 mol/L, which is pure water's 55.3 shared among such clusters, each in the continuum.", "cluster": {"centre": "Si2", "centre's_charge": 1.81, "centre's_neighbours": [{"atoms": "Si2–Cl5", "group": "Cl, which leaves", "length_ang": 2.074, "bond_order": 0.83, "charge": -0.39, "hydrogen_bonds_accepted": 0}, {"atoms": "Si2–O1", "group": "OH", "length_ang": 1.623, "bond_order": 0.76, "charge": -0.91, "hydrogen_bonds_accepted": 0, "angle_from_the_leaving_atom": 110}, {"atoms": "Si2–O3", "group": "OH", "length_ang": 1.623, "bond_order": 0.76, "charge": -0.91, "hydrogen_bonds_accepted": 0, "angle_from_the_leaving_atom": 110}, {"atoms": "Si2–O4", "group": "OH", "length_ang": 1.623, "bond_order": 0.76, "charge": -0.91, "hydrogen_bonds_accepted": 0, "angle_from_the_leaving_atom": 110}], "highest_filled_eV": -11.477, "lowest_empty_eV": 0.549}, "etchant_with_its_waters": {"molecules": "4 H₂O", "highest_filled_eV": -11.552}}, "mechanism": "associative: the centre takes a new group, and the bond breaks afterwards", "lowest_path_found": [{"point": "the reactants' complex", "molecules": "SiH₃O₃Cl + 4 H₂O", "free_energy_at_25_C_kJ_per_mol": {"ωB97M-V": 5.7, "PBE0-D3(BJ)": 1.2, "r²SCAN-D4": 0.4, "LC-ωPBE-D3(BJ)": 6.6, "CCSD(T)": 5.9, "ωB97M-V in C-PCM": 6.4}, "energy_without_thermal_terms_by_ωB97M-V_kJ_per_mol": -42.8, "centre": "Si2", "centre's_charge": 1.78, "centre's_neighbours": [{"atoms": "Si2–Cl5", "group": "Cl, which leaves", "length_ang": 2.095, "bond_order": 0.79, "charge": -0.41, "hydrogen_bonds_accepted": 0}, {"atoms": "Si2–O1", "group": "OH", "length_ang": 1.612, "bond_order": 0.81, "charge": -0.93, "hydrogen_bonds_accepted": 0, "angle_from_the_leaving_atom": 110}, {"atoms": "Si2–O3", "group": "OH", "length_ang": 1.618, "bond_order": 0.79, "charge": -0.93, "hydrogen_bonds_accepted": 0, "angle_from_the_leaving_atom": 109}, {"atoms": "Si2–O4", "group": "OH", "length_ang": 1.634, "bond_order": 0.73, "charge": -0.91, "hydrogen_bonds_accepted": 1, "angle_from_the_leaving_atom": 106}]}, {"point": "saddle 1", "what": "Between the two ends of its descents, Si2–O6 forms.", "unstable_mode_per_cm": "150i", "that_mode_mostly_changes": ["Si2–O6"], "free_energy_at_25_C_kJ_per_mol": {"ωB97M-V": 39.2, "PBE0-D3(BJ)": 43.1, "r²SCAN-D4": 38.2, "LC-ωPBE-D3(BJ)": 45.0, "CCSD(T)": 43.9, "ωB97M-V in C-PCM": 40.1}, "energy_without_thermal_terms_by_ωB97M-V_kJ_per_mol": -17.4, "centre": "Si2", "centre's_charge": 1.76, "centre's_neighbours": [{"atoms": "Si2–Cl5", "group": "Cl, which leaves", "length_ang": 2.165, "bond_order": 0.71, "charge": -0.47, "hydrogen_bonds_accepted": 0}, {"atoms": "Si2–O1", "group": "OH", "length_ang": 1.662, "bond_order": 0.7, "charge": -0.88, "hydrogen_bonds_accepted": 1, "angle_from_the_leaving_atom": 97}, {"atoms": "Si2–O3", "group": "OH", "length_ang": 1.644, "bond_order": 0.74, "charge": -0.91, "hydrogen_bonds_accepted": 0, "angle_from_the_leaving_atom": 95}, {"atoms": "Si2–O4", "group": "OH", "length_ang": 1.621, "bond_order": 0.79, "charge": -0.93, "hydrogen_bonds_accepted": 0, "angle_from_the_leaving_atom": 97}, {"atoms": "Si2–O6", "group": "OH₂", "length_ang": 2.238, "bond_order": 0.23, "charge": -0.73, "hydrogen_bonds_accepted": 0, "angle_from_the_leaving_atom": 176}]}, {"point": "intermediate 1", "what": "an adduct", "molecules": "SiH₅O₄Cl + 3 H₂O", "free_energy_at_25_C_kJ_per_mol": {"ωB97M-V": 18.5, "PBE0-D3(BJ)": 20.1, "r²SCAN-D4": 13.1, "LC-ωPBE-D3(BJ)": 24.3, "CCSD(T)": 23.8, "ωB97M-V in C-PCM": 17.3}, "energy_without_thermal_terms_by_ωB97M-V_kJ_per_mol": -40.2, "centre": "Si2", "centre's_charge": 1.81, "centre's_neighbours": [{"atoms": "Si2–Cl5", "group": "Cl, which leaves", "length_ang": 2.428, "bond_order": 0.47, "charge": -0.62, "hydrogen_bonds_accepted": 0}, {"atoms": "Si2–O1", "group": "OH", "length_ang": 1.661, "bond_order": 0.7, "charge": -0.88, "hydrogen_bonds_accepted": 1, "angle_from_the_leaving_atom": 89}, {"atoms": "Si2–O3", "group": "OH", "length_ang": 1.647, "bond_order": 0.74, "charge": -0.91, "hydrogen_bonds_accepted": 0, "angle_from_the_leaving_atom": 89}, {"atoms": "Si2–O4", "group": "OH", "length_ang": 1.647, "bond_order": 0.74, "charge": -0.91, "hydrogen_bonds_accepted": 0, "angle_from_the_leaving_atom": 89}, {"atoms": "Si2–O9", "group": "OH₂", "length_ang": 1.796, "bond_order": 0.46, "charge": -0.72, "hydrogen_bonds_accepted": 0, "angle_from_the_leaving_atom": 179}]}, {"point": "saddle 2", "what": "Between the two ends of its descents, Si2–Cl5 breaks.", "unstable_mode_per_cm": "96i", "that_mode_mostly_changes": ["Si2–Cl5"], "free_energy_at_25_C_kJ_per_mol": {"ωB97M-V": 20.1, "PBE0-D3(BJ)": 21.3, "r²SCAN-D4": 13.8, "LC-ωPBE-D3(BJ)": 27.3, "CCSD(T)": 28.0, "ωB97M-V in C-PCM": 18.6}, "energy_without_thermal_terms_by_ωB97M-V_kJ_per_mol": -36.5, "centre": "Si2", "centre's_charge": 1.86, "centre's_neighbours": [{"atoms": "Si2–Cl5", "group": "Cl, which leaves", "length_ang": 2.668, "bond_order": 0.31, "charge": -0.72, "hydrogen_bonds_accepted": 0}, {"atoms": "Si2–O1", "group": "OH", "length_ang": 1.636, "bond_order": 0.76, "charge": -0.91, "hydrogen_bonds_accepted": 0, "angle_from_the_leaving_atom": 85}, {"atoms": "Si2–O3", "group": "OH", "length_ang": 1.649, "bond_order": 0.72, "charge": -0.89, "hydrogen_bonds_accepted": 1, "angle_from_the_leaving_atom": 84}, {"atoms": "Si2–O4", "group": "OH", "length_ang": 1.636, "bond_order": 0.76, "charge": -0.91, "hydrogen_bonds_accepted": 0, "angle_from_the_leaving_atom": 85}, {"atoms": "Si2–O8", "group": "OH₂", "length_ang": 1.748, "bond_order": 0.52, "charge": -0.73, "hydrogen_bonds_accepted": 0, "angle_from_the_leaving_atom": 179}]}, {"point": "the products' complex", "molecules": "SiH₄O₄ + Cl⁻ + H₃O⁺ + 2 H₂O", "free_energy_at_25_C_kJ_per_mol": {"ωB97M-V": -20.5, "PBE0-D3(BJ)": -27.5, "r²SCAN-D4": -32.6, "LC-ωPBE-D3(BJ)": -16.7, "CCSD(T)": -14.4, "ωB97M-V in C-PCM": -15.6}, "energy_without_thermal_terms_by_ωB97M-V_kJ_per_mol": -78.2, "centre": "Si2", "centre's_charge": 1.96, "centre's_neighbours": [{"atoms": "Si2–Cl5", "group": "Cl, which leaves", "length_ang": 4.052, "bond_order": 0, "charge": -0.74, "hydrogen_bonds_accepted": 3}, {"atoms": "Si2–O1", "group": "OH", "length_ang": 1.626, "bond_order": 0.77, "charge": -0.93, "hydrogen_bonds_accepted": 0}, {"atoms": "Si2–O3", "group": "OH", "length_ang": 1.626, "bond_order": 0.77, "charge": -0.93, "hydrogen_bonds_accepted": 0}, {"atoms": "Si2–O4", "group": "OH", "length_ang": 1.663, "bond_order": 0.68, "charge": -0.88, "hydrogen_bonds_accepted": 1}, {"atoms": "Si2–O8", "group": "OH", "length_ang": 1.629, "bond_order": 0.77, "charge": -0.91, "hydrogen_bonds_accepted": 0}]}], "barrier": {"at_25_C_kJ_per_mol": {"ωB97M-V": 39.2, "PBE0-D3(BJ)": 43.1, "r²SCAN-D4": 38.2, "LC-ωPBE-D3(BJ)": 45.0, "CCSD(T)": 43.9, "ωB97M-V in C-PCM": 40.1}, "range_over_the_methods_kJ_per_mol": 6.8, "that_range_as_percent_of_ωB97M-V's_barrier": 17, "by_ωB97M-V_it_runs": "from the separate reactants to saddle 1", "its_parts_by_ωB97M-V_kJ_per_mol": {"energy_in_a_vacuum": -0.1, "the_continuum": -17.3, "zero_point_energy": 11.3, "thermal_enthalpy": -1.9, "minus_T_times_entropy": 47.2}, "the_same_rise_by_the_structures'_B3LYP-D4_kJ_per_mol": 44.4}, "rates": [{"celsius": 25, "barrier_by_ωB97M-V_kJ_per_mol": 39.2, "log10_of_the_rate_per_second_in_pure_water": {"ωB97M-V": 5.9, "PBE0-D3(BJ)": 5.2, "r²SCAN-D4": 6.1, "LC-ωPBE-D3(BJ)": 4.9, "CCSD(T)": 5.1, "ωB97M-V in C-PCM": 5.8}}, {"celsius": 80, "barrier_by_ωB97M-V_kJ_per_mol": 48.3, "log10_of_the_rate_per_second_in_pure_water": {"ωB97M-V": 5.7, "PBE0-D3(BJ)": 5.1, "r²SCAN-D4": 5.9, "LC-ωPBE-D3(BJ)": 4.9, "CCSD(T)": 5.0, "ωB97M-V in C-PCM": 5.6}}, {"celsius": 160, "barrier_by_ωB97M-V_kJ_per_mol": 61.7, "log10_of_the_rate_per_second_in_pure_water": {"ωB97M-V": 5.5, "PBE0-D3(BJ)": 5.0, "r²SCAN-D4": 5.6, "LC-ωPBE-D3(BJ)": 4.8, "CCSD(T)": 4.9, "ωB97M-V in C-PCM": 5.4}}], "another_path": {"mechanism": "direct: no adduct of the new group was found to lie on the path", "points": ["the reactants' complex", {"point": "saddle 3", "what": "Between the two ends of its descents, Si2–O7 forms, Si2–Cl5 breaks, H16 moves from O7 to O9 and H20 moves from O9 to O8.", "unstable_mode_per_cm": "96i", "that_mode_mostly_changes": ["Si2–O7"], "free_energy_at_25_C_kJ_per_mol": {"ωB97M-V": 41.9, "PBE0-D3(BJ)": 46.2, "r²SCAN-D4": 41.6, "LC-ωPBE-D3(BJ)": 46.9, "CCSD(T)": 45.9, "ωB97M-V in C-PCM": 41.6}, "energy_without_thermal_terms_by_ωB97M-V_kJ_per_mol": -1.6, "centre": "Si2", "centre's_charge": 1.77, "centre's_neighbours": [{"atoms": "Si2–Cl5", "group": "Cl, which leaves", "length_ang": 2.146, "bond_order": 0.74, "charge": -0.45, "hydrogen_bonds_accepted": 0}, {"atoms": "Si2–O1", "group": "OH", "length_ang": 1.628, "bond_order": 0.75, "charge": -0.9, "hydrogen_bonds_accepted": 1, "angle_from_the_leaving_atom": 103}, {"atoms": "Si2–O3", "group": "OH", "length_ang": 1.636, "bond_order": 0.76, "charge": -0.9, "hydrogen_bonds_accepted": 0, "angle_from_the_leaving_atom": 102}, {"atoms": "Si2–O4", "group": "OH", "length_ang": 1.637, "bond_order": 0.75, "charge": -0.9, "hydrogen_bonds_accepted": 0, "angle_from_the_leaving_atom": 101}, {"atoms": "Si2–O7", "group": "OH₂", "length_ang": 2.47, "bond_order": 0.15, "charge": -0.77, "hydrogen_bonds_accepted": 0, "angle_from_the_leaving_atom": 176}]}, "the products' complex"], "barrier_at_25_C_kJ_per_mol": {"ωB97M-V": 41.9, "PBE0-D3(BJ)": 46.2, "r²SCAN-D4": 41.6, "LC-ωPBE-D3(BJ)": 46.9, "CCSD(T)": 45.9, "ωB97M-V in C-PCM": 41.6}}, "net_reaction": {"about": "That bond's reaction with the neutral reagent, between separate molecules in the continuum with no explicit water, each at 1 mol/L but for water, which is pure. Against eight measured equilibria, ωB97M-V's net reactions are 28 kJ/mol (109%) too favourable for the four in which HF replaces a borate's OH, and 6 (47%) off on average for the rest.", "smiles": "O + O[Si](O)(O)Cl >> Cl + O[Si](O)(O)O", "free_energy_at_25_C_kJ_per_mol": {"ωB97M-V": -9.7, "PBE0-D3(BJ)": -4.7, "r²SCAN-D4": -9.4, "LC-ωPBE-D3(BJ)": -8.0, "CCSD(T)": -10.3, "ωB97M-V in C-PCM": -15.2}, "energy_without_thermal_terms_by_ωB97M-V_kJ_per_mol": 2.0}, "starts_in_the_search": 9624, "series": ["Si–Cl, with OH or Cl on the centre, in which what changes is the number of Cl groups on the centre", "Si–Cl, with OH or OSiH₃ on the centre, in which what changes is the number of OSiH₃ groups on the centre", "Si(OH)₃–Cl with each etchant"], "structures_ang": {"the separate cluster": ["O -0.016 1.149 -1.121", "Si 0.020 0.012 0.037", "O 0.759 -1.314 -0.537", "O -1.501 -0.362 0.462", "Cl 1.051 0.726 1.688", "H 0.806 1.547 -1.448", "H 0.957 -2.062 0.048", "H -2.076 0.305 0.869"], "the reactants' complex": ["O 0.163 -1.545 1.897", "Si 0.743 -0.690 0.660", "O 2.177 -0.087 1.105", "O -0.336 0.444 0.191", "Cl 1.033 -1.946 -0.992", "O -2.302 -2.491 1.655", "O 3.131 1.690 -0.642", "O -3.007 -0.363 0.081", "O 0.583 2.093 -1.737", "H -0.749 -1.956 1.825", "H 2.614 0.559 0.479", "H -2.105 0.030 0.091", "H -0.075 1.066 -0.539", "H -2.349 -3.303 1.127", "H 2.312 1.905 -1.144", "H 3.739 1.312 -1.296", "H -2.677 -1.780 1.076", "H -3.569 0.284 0.534", "H 0.434 1.778 -2.644", "H 0.241 3.001 -1.725"], "saddle 1": ["O 1.300 1.540 0.067", "Si 0.952 0.692 1.453", "O 0.233 1.496 2.695", "O 0.818 -0.918 1.328", "Cl 2.938 0.738 2.315", "O -1.112 0.782 0.595", "O 0.967 0.311 -2.432", "O -1.251 -2.387 0.445", "O -1.427 -0.664 -1.673", "H 2.190 1.925 0.041", "H -0.734 1.545 2.673", "H 0.003 -1.396 1.015", "H -1.277 0.279 -0.247", "H -1.372 1.695 0.392", "H 1.143 0.747 -1.568", "H 1.669 -0.350 -2.528", "H -0.930 -3.278 0.236", "H -1.400 -1.951 -0.425", "H -0.573 -0.376 -2.091", "H -2.136 -0.429 -2.290"], "intermediate 1": ["O 1.343 0.239 0.603", "Si 0.527 -1.118 1.107", "O 0.771 -2.538 0.308", "O -0.445 -1.014 2.432", "Cl 2.405 -1.643 2.554", "O -0.318 -0.408 -2.452", "O -1.909 1.591 0.324", "O 0.314 2.001 -1.262", "O -0.876 -0.759 0.045", "H 2.209 0.376 1.016", "H 1.538 -3.046 0.608", "H 0.008 -1.133 3.280", "H -1.089 -0.408 -3.041", "H -0.092 0.540 -2.308", "H -1.249 1.996 -0.285", "H -2.769 1.699 -0.112", "H 0.826 1.485 -0.595", "H 0.861 2.766 -1.494", "H -1.368 0.117 0.228", "H -0.690 -0.743 -0.958"], "saddle 2": ["O -2.262 -0.083 1.333", "Si -0.883 0.745 1.030", "O 0.558 0.005 1.335", "O -0.901 2.372 0.861", "Cl -0.874 1.242 3.651", "O 1.162 1.155 -1.967", "O -0.637 -1.980 -1.457", "O -0.904 0.425 -0.688", "O 1.923 -1.217 -0.775", "H -2.514 -0.105 2.270", "H 0.835 0.030 2.266", "H -0.858 2.860 1.698", "H 1.661 0.336 -1.738", "H 1.056 1.139 -2.932", "H 0.333 -1.986 -1.273", "H -1.017 -2.662 -0.881", "H -0.127 0.824 -1.246", "H -0.927 -0.570 -0.976", "H 1.613 -0.863 0.089", "H 2.764 -1.665 -0.600"], "the products' complex": ["O -0.686 -1.144 -1.934", "Si 0.529 -0.064 -1.954", "O 1.875 -0.541 -1.175", "O 0.086 1.359 -1.215", "Cl -1.339 -2.287 0.872", "O -2.130 0.500 2.018", "O 1.356 -0.865 1.520", "O 0.837 0.152 -3.539", "O 0.149 1.429 1.434", "H -0.945 -1.531 -1.059", "H 1.833 -0.688 -0.201", "H -0.712 1.810 -1.534", "H -0.820 1.132 1.691", "H -2.857 0.889 1.506", "H 1.929 -1.213 2.221", "H 0.568 -1.463 1.466", "H -2.014 -0.417 1.659", "H 1.480 0.822 -3.813", "H 0.142 1.516 0.430", "H 0.717 0.604 1.607"], "saddle 3": ["O 0.117 0.320 -0.675", "Si 1.459 0.056 0.209", "O 1.188 -0.026 1.820", "O 2.555 -0.990 -0.411", "Cl 2.510 1.918 0.031", "O 0.274 1.858 -2.831", "O 0.375 -2.143 0.511", "O -2.274 0.743 0.649", "O -2.051 -1.762 1.740", "H 0.314 2.804 -2.617", "H 1.410 0.765 2.335", "H -1.449 0.646 0.120", "H 3.391 -0.608 -0.720", "H 0.179 0.914 -1.477", "H 0.169 -2.526 -0.355", "H -0.502 -2.039 0.958", "H -0.508 1.766 -3.398", "H -2.986 0.822 -0.004", "H -1.944 -1.675 2.699", "H -2.227 -0.844 1.416"]}, "run_times": ["search by a learned potential (OrbMol-v2) plus a model of solvation, 2 runs (12 to 20 atoms): 287 to 866 s each on 16 vCPUs (AMD EPYC, Intel Xeon).", "convergence of saddles, with the descents to their ends, by B3LYP-D4 in C-PCM water, in PySCF, 3 runs (20 atoms): 334 to 407 s each on 8 vCPUs (AMD EPYC, Intel Xeon).", "relaxation of the lowest candidates by B3LYP-D4 in C-PCM water, in PySCF, 3 runs (20 atoms): 252 to 300 s each on 8 vCPUs (AMD EPYC).", "vibrations by B3LYP-D4 in C-PCM water, in PySCF, 6 runs (20 atoms): 312 to 728 s each on 16 vCPUs (AMD EPYC).", "search by a learned potential (OrbMol-v2) plus a model of solvation, 4 runs (2 to 9 atoms): 9 to 208 s each on 4 vCPUs (AMD EPYC, Intel Xeon).", "relaxation of the lowest candidates by B3LYP-D4 in C-PCM water, in PySCF, 5 runs (2 to 12 atoms): 16 to 133 s each on 4 vCPUs (AMD EPYC).", "vibrations by B3LYP-D4 in C-PCM water, in PySCF, 5 runs (2 to 12 atoms): 7 to 235 s each on 4 vCPUs (AMD EPYC, Intel Xeon).", "def2-TZVPD single points in PySCF, in four functionals in SMD water, and in ωB97M-V also in C-PCM and a vacuum, 11 runs (2 to 20 atoms): 9 to 481 s each on 4 vCPUs (AMD EPYC, Intel Xeon)."]}